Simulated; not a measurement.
{"material": "amorphous Sc₂O₃", "defect": "interstitial Cl", "method": "These results are calculated by density functional theory, in the hybrid HSE06 unless a key names another functional. The film is modelled by 6 periodic cells, with no surface, which were chosen from 11 for a low energy and a wide gap. First the learned potential PET-MAD-S 1.6 quenched them from the melt at about 300 K/ps, with springs to keep hot anions from pairing. r²SCAN then aged each by keeping whichever of over 100 local disturbances lowered it, and r²SCAN+rVV10 relaxed it to zero stress. Plain r²SCAN then relaxed its atoms once more. Each site is a random hollow of a cell. The film only relaxes about the defect, and isn't melted or annealed with it, so an impurity that was there during growth may be bonded otherwise. The search can move the defect by a bond or more, and to another place at each charge. Our plane-wave PAW DFT code relaxed each charge at fixed volume and spin, first in r²SCAN (500 eV) from distorted starts and from the neighbouring charges' structures, and then in HSE06 (450 eV) from the best of those, at Γ. Spin–orbit coupling and zero-point motion are left out. Charged cells have Kumagai and Oba's correction, and vertical levels that of Gake et al., both in our own code, with the film's dielectric constants from perturbation theory in r²SCAN, at Γ in one to three of its cells.", "known_error": "In our tests, mostly on vacancies, H and main-group guests in oxides and nitrides, a site's thermodynamic level in HSE06 moved by 0.05 eV in VASP at the same structures (root mean square), by 0.2 in a cell four times as large, and by 0.2 with 60% more starts, which moved a mean of six sites by 0.1. Most hardly moved, and a few by 1 eV or more. Those starts moved HSE06's vertical levels by 0.4 eV, and formation energies in both HSE06 and r²SCAN by 0.2, apart from two sites in Si₃N₄. Where we compared them, HSE06's gaps of such cells lay from about 1.5 eV under measured ones (SiO₂ and AlN) to about 1 over (Nb₂O₅), so whether a level near an edge is in a real film's gap isn't settled.", "check_against_measurements": "In HSE06, eleven vertical levels in amorphous oxides were 0.9 eV from measured absorption, photoemission and detrapping energies (root mean square), which misses our bar of 0.6, though an absorption also has the attraction that these leave out. The error in a change was 1.2 eV, against 2.1 for predicting none. HSE06's thermodynamic levels in two silicate glasses failed against redox potentials in melts: under 80% of pairs were in order, and changes were worse than predicting none. A melt compensates each charge and these cells don't, and the errors follow the defect's charge, by about 1 eV for each unit.", "definitions": "A level is the Fermi level at which two relaxed charges are equal in energy, whatever barrier lies between them. A vertical level keeps the atoms of its first charge, and has no attraction between electron and hole. Each method's edges are its own highest filled and lowest empty levels of the same cell with nothing added. They can be tail states, and they and the film's own traps can lie on the miscoordinated atoms that a fast quench leaves. U is the level at which a charge gains an electron less that at which it loses one. It is given only at sites where every carrier is on or beside the defect, so its mean needn't be the difference of the mean levels. A carrier counts as spread if under about half of it lies in a sphere of 15 atoms' volume. So small a cell can't hold a shallow, hydrogen-like state. A state with no unpaired electron is spin-restricted. Each method has its own state of each charge, which is the lowest that it found, except that one with a spread carrier has to be 0.7 eV lower to count, and one with a carrier trapped elsewhere 0.5 eV. Charges that weren't tried can be lower, as the film itself can trap further carriers. A bond is any contact within 0.45 Å of the covalent radii's sum that no third atom bridges at over 80°. Formation energies have the Fermi level at the method's own valence edge, and exchange atoms with Cl₂ molecules. They leave out what the glass itself gained, where undoing the defect shows a gain. An atom's spin or share is that in its Voronoi cell.", "charges_tried": ["+1", "0", "−1"], "site": "6 of 6", "place_angstrom": [3.75, 5.03, 7.06], "the_host_cells_atoms_by_number_of_bonds_in_r2scan": {"O": {"3": 11, "4": 47, "5": 5}, "Sc": {"5": 11, "6": 26, "7": 5}}, "structure_before_relaxing_made_from_the_r2scan_host": {"lattice_angstrom": [[10.749, 0.004, 0.119], [0.006, 10.828, -0.389], [0.119, -0.389, 11.073]], "positions_angstrom": {"O1": [7.87, 3.09, 1.65], "O2": [8.05, 6.37, 4.39], "O3": [10.41, 5.9, 5.78], "O4": [9.61, 8.1, 2.52], "O5": [0.47, 0.42, 10.65], "O6": [5.82, 0.09, 9.94], "O7": [10.68, 8.54, 6.09], "O8": [8.49, 8.98, 4.66], "O9": [9.65, 0.44, 4.93], "O10": [7.33, 9.63, 2.13], "O11": [8.49, 6.71, 7.61], "O12": [3.04, 10.02, 10.82], "O13": [5.06, 10.69, 5.31], "O14": [1.41, 7.15, 3.74], "O15": [2.46, 1.36, 5.03], "O16": [10.0, 0.78, 2.23], "O17": [8.26, 1.19, 7.16], "O18": [8.86, 2.32, 9.85], "O19": [8.72, 3.81, 4.57], "O20": [0.76, 10.02, 3.03], "O21": [8.19, 4.95, 10.36], "O22": [0.47, 8.38, 8.57], "O23": [3.87, 9.91, 2.3], "O24": [2.87, 8.77, 5.28], "O25": [8.31, 9.67, 8.05], "O26": [4.74, 6.94, 1.35], "O27": [3.66, 5.22, 3.93], "O28": [5.63, 8.47, 4.0], "O29": [10.45, 9.1, -0.01], "O30": [10.24, 5.45, 3.1], "O31": [7.9, 7.93, 10.43], "O32": [3.59, 4.81, 8.78], "O33": [10.65, 6.36, 0.24], "O34": [5.71, 0.81, 1.76], "O35": [0.77, 2.86, 8.81], "O36": [5.37, 4.53, 0.22], "O37": [4.52, 6.53, 6.08], "O38": [5.31, 8.5, 7.76], "O39": [2.96, -0.4, 8.24], "O40": [6.33, 2.83, 9.13], "O41": [6.06, 6.21, 9.04], "O42": [3.1, 2.01, 10.81], "O43": [4.62, 3.0, 5.43], "O44": [2.4, 5.02, 1.35], "O45": [8.42, 0.02, 10.83], "O46": [0.68, 5.55, 8.78], "O47": [0.11, 0.12, 7.93], "O48": [1.96, 4.44, 5.77], "O49": [3.23, 2.32, 8.07], "O50": [1.15, 3.18, 3.33], "O51": [1.83, 8.14, 1.21], "O52": [6.68, 4.62, 6.57], "O53": [9.13, 4.09, 7.77], "O54": [2.13, 7.05, 7.15], "O55": [10.56, 2.51, 5.88], "O56": [5.52, 8.52, 10.67], "O57": [10.68, 3.56, 0.59], "O58": [6.91, 1.3, 4.12], "O59": [7.58, 6.55, 1.63], "O60": [3.23, 7.63, 9.7], "O61": [6.18, 4.54, 3.26], "O62": [4.07, 2.88, 2.43], "O63": [1.91, 1.2, 2.07], "Sc64": [10.06, 7.41, 4.41], "Sc65": [0.09, 4.18, 4.66], "Sc66": [9.51, 1.89, 0.65], "Sc67": [7.46, 0.83, 9.07], "Sc68": [2.32, 8.95, 3.33], "Sc69": [8.28, 4.92, 2.87], "Sc70": [6.18, 2.53, 2.78], "Sc71": [9.14, 7.6, 0.65], "Sc72": [4.33, 9.62, 9.21], "Sc73": [4.37, 3.19, 9.66], "Sc74": [5.67, 10.42, 3.31], "Sc75": [9.24, 10.09, 2.96], "Sc76": [8.39, 1.95, 5.29], "Sc77": [3.9, 1.34, 6.37], "Sc78": [4.17, 6.64, 8.16], "Sc79": [3.02, 3.25, 4.24], "Sc80": [0.97, 10.42, 0.84], "Sc81": [5.35, 4.88, 5.12], "Sc82": [6.25, 6.8, 0.02], "Sc83": [10.0, 2.2, 7.77], "Sc84": [7.33, 7.86, 3.26], "Sc85": [7.17, 3.7, -0.13], "Sc86": [10.22, 4.27, 10.02], "Sc87": [0.98, 6.3, 1.9], "Sc88": [4.82, 8.74, 5.77], "Sc89": [7.22, 7.95, 8.52], "Sc90": [1.62, 9.13, 6.96], "Sc91": [6.76, 10.26, 0.19], "Sc92": [7.28, 4.61, 8.44], "Sc93": [1.68, 3.15, 1.28], "Sc94": [10.01, 9.87, 9.41], "Sc95": [1.87, 1.11, 9.23], "Sc96": [1.27, 7.26, 10.09], "Sc97": [8.44, 5.31, 6.04], "Sc98": [4.36, 5.07, 1.99], "Sc99": [3.74, 8.54, 0.66], "Sc100": [0.73, 1.2, 3.98], "Sc101": [2.01, 4.13, 7.79], "Sc102": [3.73, 1.02, 1.32], "Sc103": [9.27, 10.05, 6.22], "Sc104": [10.61, 6.81, 7.54], "Sc105": [2.6, 6.42, 5.29], "Cl106": [3.75, 5.03, 7.06]}}, "gap_in_hse06_ev": 5.51, "gap_in_r2scan_ev": 4.24, "levels": [{"charges": "+1/0", "above_valence_edge_in_hse06_ev": 2.11, "below_conduction_edge_in_hse06_ev": 3.4, "above_valence_edge_in_r2scan_ev": 1.09}, {"charges": "0/−1", "above_valence_edge_in_hse06_ev": 0.84, "below_conduction_edge_in_hse06_ev": 4.67, "above_valence_edge_in_r2scan_ev": 0.22}, {"charges": "+1/−1", "above_valence_edge_in_hse06_ev": 1.48, "below_conduction_edge_in_hse06_ev": 4.03, "above_valence_edge_in_r2scan_ev": 0.65}], "vertical_levels": [{"from_charge": "+1", "to_charge": "0", "above_valence_edge_in_hse06_ev": 5.15, "below_conduction_edge_in_hse06_ev": 0.36}, {"from_charge": "0", "to_charge": "−1", "above_valence_edge_in_hse06_ev": 2.63, "below_conduction_edge_in_hse06_ev": 2.88}], "u_by_charge_in_hse06_ev": {"0": -1.27}, "states_in_hse06": [{"charge": "+1", "unpaired_electrons": 0, "carriers": "on or beside the defect", "lowest_of_the_charges_tried_at_fermi_levels": "below 1.48 eV", "formation_energy_in_hse06_ev": -0.61, "formation_energy_in_r2scan_ev": -0.14, "correction_included_in_hse06_ev": 0.23, "bonds_of_the_added_Cl": "O at 1.65, Sc at 2.64, Sc at 2.91 Å", "new_bonds_between_anions": ["O43–Cl106 at 1.65 Å"], "other_minima": [{"uncorrected_energy_over_this_in_hse06_ev": -0.5, "unpaired_electrons": 0, "carriers": "some trapped elsewhere in the film"}], "unpaired_electrons_tried_in_either_method": [0, 2], "starts": {"HSE06": 2, "r²SCAN": 26}, "largest_force_ev_per_angstrom": 0.022, "relaxed_positions_of_atoms_that_moved_over_0.15_angstrom": {"O4": [9.46, 8.41, 2.72], "O7": [10.48, 8.55, 6.02], "O8": [7.79, 9.37, 4.66], "O9": [9.73, 0.34, 5.0], "O10": [7.13, 9.56, 2.05], "O13": [4.95, 10.53, 5.18], "O20": [1.05, 10.08, 3.03], "O21": [8.12, 4.85, 10.23], "O23": [4.06, 9.66, 2.4], "O24": [2.75, 8.77, 5.46], "O26": [4.83, 6.87, 1.23], "O28": [5.56, 7.73, 4.18], "O33": [10.61, 6.44, 0.36], "O35": [0.69, 3.01, 8.81], "O36": [5.34, 4.38, 0.17], "O37": [4.34, 6.61, 6.19], "O43": [5.13, 2.74, 4.84], "O46": [0.41, 5.62, 8.89], "O52": [6.53, 5.09, 6.39], "O53": [8.79, 3.84, 7.4], "O54": [2.0, 6.53, 7.25], "O58": [7.3, 1.17, 3.93], "O59": [7.72, 6.6, 1.6], "O61": [6.26, 4.68, 3.09], "Sc64": [10.19, 7.32, 4.3], "Sc68": [2.47, 8.91, 3.42], "Sc71": [9.2, 7.81, 0.78], "Sc75": [8.85, 10.41, 3.03], "Sc76": [8.51, 2.01, 5.36], "Sc77": [3.65, 0.9, 6.6], "Sc81": [5.55, 5.74, 4.77], "Sc85": [7.12, 3.61, -0.23], "Sc86": [10.18, 4.34, 10.2], "Sc90": [1.36, 9.4, 6.92], "Sc92": [7.14, 4.62, 8.28], "Sc95": [1.8, 1.25, 9.23], "Sc101": [1.89, 4.42, 7.8], "Sc102": [3.78, 1.15, 1.21], "Sc103": [8.96, 9.99, 6.13], "Cl106": [5.79, 2.42, 6.32]}}, {"charge": "0", "unpaired_electrons": 1, "carriers": "on or beside the defect", "formation_energy_in_hse06_ev": 1.5, "formation_energy_in_r2scan_ev": 0.94, "bonds_of_the_added_Cl": "Sc at 2.82, Sc at 2.86 Å", "atoms_with_most_spin": [{"atom": "O52", "spin": 0.63, "from_the_added_atom_angstrom": 2.3, "bonds": "Sc at 2.08, Sc at 2.11, Sc at 2.16 Å"}, {"atom": "Cl106", "spin": 0.29}], "other_minima": [{"uncorrected_energy_over_this_in_hse06_ev": -0.26, "unpaired_electrons": 1, "carriers": "some trapped elsewhere in the film"}], "unpaired_electrons_tried_in_either_method": [1], "starts": {"HSE06": 3, "r²SCAN": 29}, "largest_force_ev_per_angstrom": 0.016, "relaxed_positions_of_atoms_that_moved_over_0.15_angstrom": {"O1": [8.03, 3.19, 1.61], "O4": [9.37, 8.43, 2.73], "O6": [5.86, -0.03, 9.7], "O7": [10.42, 8.54, 6.0], "O8": [7.66, 9.46, 4.63], "O10": [7.02, 9.71, 2.04], "O11": [8.4, 6.59, 7.61], "O12": [3.24, 10.05, 11.02], "O13": [5.06, 10.55, 5.56], "O15": [2.44, 1.38, 5.21], "O20": [1.05, 10.06, 3.07], "O21": [8.1, 4.75, 10.28], "O23": [4.08, 9.8, 2.42], "O24": [2.72, 8.8, 5.46], "O28": [5.47, 7.8, 4.2], "O31": [7.98, 7.79, 10.41], "O32": [3.46, 4.83, 8.92], "O33": [10.6, 6.44, 0.37], "O34": [5.86, 1.39, 1.17], "O35": [0.66, 3.01, 8.76], "O37": [4.33, 6.56, 6.2], "O42": [2.99, 2.1, 10.7], "O43": [4.76, 1.41, 3.67], "O44": [2.43, 5.12, 1.23], "O46": [0.33, 5.62, 8.88], "O48": [2.0, 4.3, 5.72], "O50": [1.3, 3.2, 3.38], "O52": [6.42, 5.04, 6.47], "O53": [8.69, 3.77, 7.32], "O54": [1.97, 6.5, 7.25], "O58": [7.39, 1.2, 3.88], "O62": [3.83, 3.1, 2.22], "Sc64": [10.15, 7.33, 4.29], "Sc68": [2.47, 8.9, 3.39], "Sc71": [9.18, 7.79, 0.77], "Sc74": [5.77, 10.59, 3.68], "Sc75": [8.8, 10.46, 2.98], "Sc76": [8.51, 2.05, 5.35], "Sc77": [3.66, 0.99, 6.67], "Sc79": [3.17, 3.13, 4.21], "Sc81": [5.52, 5.8, 4.72], "Sc82": [6.36, 6.67, 0.01], "Sc84": [7.21, 7.96, 3.2], "Sc85": [7.05, 3.47, -0.12], "Sc86": [10.18, 4.28, 10.24], "Sc88": [4.7, 8.61, 5.89], "Sc90": [1.31, 9.46, 6.88], "Sc91": [6.64, 10.42, 0.12], "Sc93": [1.86, 3.16, 1.31], "Sc95": [1.81, 1.3, 9.27], "Sc101": [1.89, 4.39, 7.79], "Sc102": [3.88, 0.94, 1.79], "Sc103": [8.91, 10.0, 6.1], "Sc105": [2.51, 6.27, 5.36], "Cl106": [5.49, 2.98, 5.88]}}, {"charge": "−1", "unpaired_electrons": 0, "lowest_of_the_charges_tried_at_fermi_levels": "above 1.48 eV", "formation_energy_in_hse06_ev": 2.34, "formation_energy_in_r2scan_ev": 1.16, "correction_included_in_hse06_ev": -0.12, "bonds_of_the_added_Cl": "Sc at 2.52, Sc at 2.57, Sc at 2.64 Å", "other_minima": [{"uncorrected_energy_over_this_in_hse06_ev": 0.08, "unpaired_electrons": 0}], "unpaired_electrons_tried_in_either_method": [0], "starts": {"HSE06": 2, "r²SCAN": 18}, "largest_force_ev_per_angstrom": 0.011, "relaxed_positions_of_atoms_that_moved_over_0.15_angstrom": {"O2": [7.42, 6.14, 4.47], "O3": [10.31, 5.99, 5.72], "O4": [9.61, 8.35, 2.59], "O6": [5.79, 0.13, 10.17], "O10": [7.22, 9.52, 2.1], "O13": [4.19, 10.5, 4.69], "O14": [1.58, 7.3, 3.71], "O15": [2.35, 1.6, 5.02], "O17": [8.44, 1.19, 7.2], "O20": [1.06, 10.09, 3.1], "O21": [8.1, 4.83, 10.4], "O23": [3.92, 9.66, 2.2], "O24": [2.82, 8.58, 5.66], "O28": [5.69, 8.48, 4.15], "O30": [10.16, 5.68, 3.15], "O34": [5.62, 0.8, 1.89], "O39": [2.92, -0.39, 8.4], "O43": [4.83, 2.86, 4.96], "O46": [0.48, 5.6, 8.85], "O49": [3.26, 2.31, 7.92], "O51": [1.77, 8.04, 0.98], "O54": [2.15, 6.47, 7.23], "O58": [7.12, 1.05, 4.1], "O61": [6.14, 4.45, 3.03], "O62": [3.96, 2.9, 2.31], "Sc64": [10.34, 7.6, 4.35], "Sc68": [2.66, 9.24, 3.69], "Sc70": [5.98, 2.46, 3.06], "Sc71": [9.16, 7.71, 0.76], "Sc73": [4.37, 3.11, 9.53], "Sc74": [5.57, 10.3, 3.2], "Sc75": [8.93, 10.28, 3.03], "Sc77": [3.92, 1.43, 6.17], "Sc81": [5.55, 5.09, 4.94], "Sc85": [7.1, 3.57, -0.07], "Sc90": [1.53, 9.36, 7.09], "Sc101": [1.96, 4.4, 7.75], "Sc102": [3.73, 1.06, 1.17], "Cl106": [5.9, 0.2, 7.12]}}]}